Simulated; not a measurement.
{"formula": "CoRuF5", "space_group": "C2/c", "property": "band gap and magnetic moments under pressure", "method": {"name": "r²SCAN+U (U = 2.3 eV on Co), from cells of slightly less and more volume with the shape and atoms relaxed, at 0 K", "program": "dft", "known_error": "In our tests of r²SCAN on nine mostly stiff crystals without moments, the gap's dE/d ln V was on average 1.0 eV from the measured one and its dE/dP 7 meV per GPa, though a soft crystal's error per GPa can be many times that, and those tests say nothing of a magnet's slopes."}, "notes": ["The remaining notes are on the crystal's structure and ground state.", "r²SCAN+U can choose the wrong magnetic order, or give one to a crystal that really has none."], "caution": "Some of these results are doubtful; see the notes after them.", "structure": {"cell": {"a": 8.572, "b": 6.304, "c": 7.428, "beta": 114.78}, "sites": [["Co", "4e", 0, 0.4719, 0.25], ["Ru", "4a", 0, 0, 0], ["F", "4e", 0, 0.1315, 0.25], ["F", "8f", 0.0295, 0.3055, 0.961], ["F", "8f", 0.2513, 0.4557, 0.3577]], "relaxed_in": "r²SCAN+U (U = 2.3 eV on Co)", "starting_structure": "a calculated one from the Alexandria database"}, "values": {"gap_slope_with_pressure_meV_per_GPa": null, "gap_slope_with_log_volume_eV": null, "least_direct_gap_slope_with_log_volume_eV": null, "log_moment_slope_with_log_volume": null, "hydrostatic_bulk_modulus_GPa": null}, "ground_state": {"method": "r²SCAN+U", "program": "dft", "energy_above_hull_meV_per_atom": 75, "band_gap_eV": 0.81, "magnetic_order": "antiferromagnetic", "kind_of_order_is_decided_in_this_method": false}, "notes_on_the_results": {"notes": ["Under pressure the cell has a strain that costs next to nothing, so no slope is given.", "Its elastic constants didn't settle whether the structure is mechanically stable, and these results are for it with its symmetry kept.", "The remaining notes are on the crystal's structure and ground state.", "The magnetic order is undecided, since the lowest states are too close to rank with confidence.", "The gap depends on the order: in r²SCAN+U and on the same k-points, another state, with a net moment of 4.0 μB per formula unit, has a gap that is 0.14 eV narrower.", "The crystal has moments on Ru, which has no U, and in our tests on such compounds the gap in r²SCAN+U was typically a third of HSE06's.", "The ground state leaves out spin–orbit coupling, which is strong on Ru, and can change or remove the moments, and with them the order and any gap."]}, "run_times": {"this_property": ["r²SCAN+U relaxation in a fixed cell, 7 runs (28 atoms, 120 k-points, spin-polarised): from 2.2 min (7 steps) to 4.5 min (8 steps) on 16 vCPUs, summing to 23 min."]}}